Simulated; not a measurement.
{"formula": "Mn2O3", "space_group": "C2/c", "property": "magnetic ground state among collinear orders", "method": {"name": "r²SCAN+U (U = 1.7 eV on Mn)", "program": "dft", "known_error": "On oxides and halides with a U in our tests, it told rightly whether a magnet has a net moment or is an antiferromagnet in 158 of 184, missed measured ordered moments by 0.3 μB on average, and gave an order to 10 of 11 that really have none. Its competing phases and elements may have used any of our builds. Put on one zero, their energies agreed within 0.13 meV per atom in nine of ten, but about one magnetic run in fifty ended in another state."}, "notes": ["The moments are spins alone, and a site's is that within a sphere whose radius is about 0.4 of its atom's shortest bond.", "A label such as O2 counts that element's sites, in the structure's order.", "In our tests on oxides, the gap in r²SCAN with a U missed measured ones by 0.5 eV on average, and was about as often too wide as too narrow."], "caution": "Some of these results are doubtful; see the notes after them.", "structure": {"cell": {"a": 8.312, "b": 5.408, "c": 5.386, "beta": 120.97}, "sites": [["Mn", "8f", 0.0944, 0.2461, 0.0465], ["O", "4e", 0, 0.4131, 0.25], ["O", "8f", 0.1535, 0.1212, 0.7563]], "relaxed_in": "r²SCAN+U (U = 1.7 eV on Mn)", "starting_structure": "a calculated one from the Materials Project"}, "values": {"magnetic_order": "antiferromagnetic", "kind_of_order_is_decided_in_this_method": true, "net_moment_μB_per_formula_unit": 0.0, "site_moments_μB": {"Mn": [3.29, -3.29], "O2": [0.04, -0.04]}, "list_of_orders": [{"order": "the ground state's order (spins opposed in all of the Mn–Mn pairs at 2.75 Å, all at 2.91 Å, all at 3.01 Å, all at 3.60 Å, none at 3.63 Å and none at 3.84 Å)", "energy_meV_per_magnetic_atom": -10.1}, {"order": "spins opposed in none of the Mn–Mn pairs at 2.75 Å, all at 2.91 Å, none at 3.01 Å, all at 3.60 Å, all at 3.63 Å and none at 3.84 Å", "energy_meV_per_magnetic_atom": -5.5}, {"order": "parallel spins", "energy_meV_per_magnetic_atom": 0}, {"order": "spins opposed in none of the Mn–Mn pairs at 2.75 Å, half at 2.91 Å, all at 3.01 Å, half at 3.60 Å, half at 3.63 Å and none at 3.84 Å", "energy_meV_per_magnetic_atom": 2.5}]}, "ground_state": {"method": "r²SCAN+U", "program": "dft", "energy_above_hull_meV_per_atom": 42}, "notes_on_the_results": {"notes": ["By their coarse meshes of k-points, the list's energies can be several meV off.", "The crystal lies 42 meV per atom above another structure of this formula, a measured one (COD 9007520) in space group Pbca.", "Spins are opposed in all of the Mn–Mn pairs at 2.74 Å and in all at 2.88 Å. The spins form alternating (1 1 −1) layers, 1.5 to 2.3 Å apart.", "This is the lowest state found from ten collinear starts. The list's distances and energies, per Mn, are from rougher runs with fewer k-points, on the structure relaxed from parallel spins. With the two compared states relaxed and with the full k-points, this state lies 14.7 meV per Mn below parallel spins. The list leaves out further states, from +3.6 up.", "The electrons with a U may settle in several states, and this is the lowest that a search found in this cell."]}}